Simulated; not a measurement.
{"case": "Al in place of Ge or Si at the interface of Si₀.₅Ge₀.₅ on Ge(001)", "method": "The results below are calculated by density functional theory, and not measured. Each follows the name of its functional. The learned potential PET-MAD relaxed 227 starting structures. From its lowest and displacements of the best, r²SCAN in our DFT code (PAW, 500 eV, Gaussian smearing of 0.1 eV) relaxed 23 to 0.02 eV/Å on a shifted 3×3 k-mesh, and gave the listed sites' values on 7×7. The cell keeps the clean superlattice's size. HSE06, also in our DFT code, ran on the whole cell at r²SCAN's structures. Its value is its difference from r²SCAN on 3×3, added to r²SCAN's. Taking that on 2×2 instead moves the energies and shifts that are given by up to 0.01 eV. For 3 of HSE06's sites our DFT code warned that a state with a gap or unpaired electrons might lie lower, which wasn't pursued. Band edges are the bulk crystal's in the same functional, placed in the cell by the potential at its atoms. For the lower density, only each region's lowest site, and any undistorted rival of a distorted one, were relaxed again by r²SCAN in a wider cell, with spin where they had it and values on 4×4. The meshes leave a change of under about 0.03 eV between the densities unresolved. A site has spin only where a moment is given. Nothing has spin–orbit coupling.", "check_against_measurements": "Eight partition energies, of B, P and As between Si or Ge and SiGe and of Be and Zn at junctions on GaAs and InP, were compared with values worked out from measured concentrations, after scaling to the measured alloy where that differed. r²SCAN had the preferred side right in all eight and missed them by 0.05 eV (root mean square), and HSE06 by 0.07 eV, against 0.12 eV for guessing no preference. Arsenic was tested only against Ge, and the values on Si are means over two ordered alloys, of which that with 25% Ge gave P no preference. No measurement tested the segregation energies to the interface itself, the shifts, the offsets, any interstitial, any other dopant or host, or any other sort of junction.", "numerical_checks": "In 13 cases at such junctions, r²SCAN single points in VASP came within 0.02 eV of our DFT code's for one segregation energy each and any shift, and a finer k-mesh moved those by up to 0.02 eV. A longer search found no lower site for that energy. In eight more, with Li, Na, Cu, Br, Tl, Pb, Sc and Cd, r²SCAN in VASP came within 0.03 eV.", "limits": "This is one ordered interface at 0 K, with one dopant atom in each cell. It has no steps, dislocations, vacancies, clusters or second phases, which can dominate a real sample, and nothing tests whether so much of the dopant would dissolve.", "interface": "Calculated figures here are r²SCAN's, unless another method is named. The cell is a coherent (001) superlattice of 28 Å of Ge and 27 Å of Si₀.₅Ge₀.₅, in the diamond structure, at r²SCAN's lattice constant of Ge (a = 5.676 Å). The Si₀.₅Ge₀.₅ is stretched by 2.3% in the plane. The Si₀.₅Ge₀.₅ is an ordered stand-in for the random alloy, in which every atom has two Ge and two Si neighbours. In r²SCAN the clean cell has a gap of only 0.28 eV on a k-mesh through Γ, so a small shift of the bands can move charge between the layers. The atoms and the period were relaxed in r²SCAN from the ideal lattice's sites. No intermixed or stepped interface was tried, and there are no dislocations.", "definitions": "The segregation energy is that of the cell with Al on the lowest site found at the interface, less that with it on the lowest found in one side's interior, both in place of Ge or Si. It is negative where the dopant prefers the interface, which reaches from about 3.7 Å under the boundary to 2.7 Å over it. The boundary is the height at which Ge, below, meets Si₀.₅Ge₀.₅. The energies in sites count from that lowest site at the interface. Every cell is neutral and has one dopant, so in an interior too the dopants form a sheet. Its carriers can pass to the other side, 1 to 2 nm away, so that reference isn't a bulk crystal's at a set Fermi level. The shift is the rise that the dopant gives to the bands of Si₀.₅Ge₀.₅ against those of Ge, from the electrostatic potential at each side's deep atoms, followed along its slope to the boundary. Only one of the cell's two interfaces is doped. An offset is the edge of Si₀.₅Ge₀.₅ less that of Ge. Al was also tried as an interstitial, with DFT only where the potential put that near the lowest. Sites that replace different atoms are compared at the chemical potentials that the crystals Ge and SiGe set.", "warnings": ["The alloy is one ordered arrangement. In r²SCAN two such alloys on Si departed from a steady trend with Ge by about 0.1 eV in the conduction offset and 0.06 eV in donors' energies, so smaller values needn't have a random alloy's sign."], "dopant_density_in_1e14_per_cm2": 1.55, "segregation_energy_eV": {"from the interior of Ge": {"r2SCAN": 0.03, "HSE06": 0.04}, "from the interior of Si₀.₅Ge₀.₅": {"r2SCAN": -0.24, "HSE06": -0.22}}, "band_offset_shift_eV": {"r2SCAN": null, "HSE06": null}, "lowest_site_at_the_interface": {"relaxed_in": "r2SCAN", "place": "the third atomic layer of Ge", "sort": "in place of Ge", "height_over_the_boundary_A": -3.5, "neighbours": "4 Ge at 2.45 Å", "replaces_atom": 71}, "partition_energy_eV": {"inside Si₀.₅Ge₀.₅ less inside Ge": {"r2SCAN": 0.27, "HSE06": 0.26}}, "band_offsets_eV": {"r2SCAN": {"clean": {"valence": -0.09, "conduction": -0.13}}, "HSE06": {"clean": {"valence": -0.11, "conduction": -0.23}}}, "at_a_lower_density_in_r2SCAN": {"dopant_density_in_1e14_per_cm2": 0.78, "segregation_energy_eV": {"from the interior of Ge": 0.03, "from the interior of Si₀.₅Ge₀.₅": -0.2}, "band_offset_shift_eV": null, "neighbours_at_the_interface": "4 Ge at 2.45 to 2.46 Å"}, "sites": [{"relaxed_in": "r2SCAN", "place": "the interior of Ge", "sort": "in place of Ge", "height_over_the_boundary_A": -14.9, "neighbours": "4 Ge at 2.44 to 2.45 Å", "replaces_atom": 37, "counts_as_the_interface": false, "energy_eV": {"r2SCAN": -0.03, "HSE06": -0.04}}, {"relaxed_in": "r2SCAN", "place": "the sixth atomic layer of Ge", "sort": "in place of Ge", "height_over_the_boundary_A": -7.8, "neighbours": "4 Ge at 2.44 to 2.45 Å", "replaces_atom": 57, "counts_as_the_interface": false, "energy_eV": {"r2SCAN": -0.02}}, {"relaxed_in": "r2SCAN", "place": "the third atomic layer of Ge", "sort": "in place of Ge", "height_over_the_boundary_A": -3.5, "neighbours": "4 Ge at 2.45 Å", "replaces_atom": 71, "counts_as_the_interface": true, "energy_eV": {"r2SCAN": 0.0, "HSE06": 0.0}, "band_offset_shift_eV": {"r2SCAN": null, "HSE06": null}}, {"relaxed_in": "r2SCAN", "place": "the second atomic layer of Ge", "sort": "in place of Ge", "height_over_the_boundary_A": -2.1, "neighbours": "4 Ge at 2.45 Å", "replaces_atom": 75, "counts_as_the_interface": true, "energy_eV": {"r2SCAN": 0.01, "HSE06": 0.01}, "band_offset_shift_eV": {"r2SCAN": null, "HSE06": null}}, {"relaxed_in": "r2SCAN", "place": "the first atomic layer of Ge", "sort": "in place of Ge", "height_over_the_boundary_A": -0.7, "neighbours": "1 Si at 2.43 Å and 3 Ge at 2.45 Å", "replaces_atom": 77, "counts_as_the_interface": true, "energy_eV": {"r2SCAN": 0.09}, "band_offset_shift_eV": {"r2SCAN": null}}, {"relaxed_in": "r2SCAN", "place": "the first atomic layer of Si₀.₅Ge₀.₅", "sort": "in place of Ge", "height_over_the_boundary_A": 0.7, "neighbours": "1 Si at 2.43 Å and 3 Ge at 2.45 Å", "replaces_atom": 81, "counts_as_the_interface": true, "energy_eV": {"r2SCAN": 0.1}, "band_offset_shift_eV": {"r2SCAN": null}}, {"relaxed_in": "r2SCAN", "place": "the interior of Si₀.₅Ge₀.₅", "sort": "in place of Ge", "height_over_the_boundary_A": 13.0, "neighbours": "2 Si at 2.44 Å and 2 Ge at 2.45 Å", "replaces_atom": 117, "counts_as_the_interface": false, "energy_eV": {"r2SCAN": 0.24}}, {"relaxed_in": "r2SCAN", "place": "the interior of Si₀.₅Ge₀.₅", "sort": "in place of Si", "height_over_the_boundary_A": 13.0, "neighbours": "2 Si at 2.44 Å and 2 Ge at 2.45 Å", "replaces_atom": 119, "counts_as_the_interface": false, "energy_eV": {"r2SCAN": 0.24, "HSE06": 0.22}}], "change_in_an_electrons_potential_energy": {"about": "In r²SCAN, with the dopant on that lowest site: the median over the other atoms in slices of 4 Å, against the deep atoms of Ge.", "height_over_the_boundary_A": [-26, -22, -18, -13, -10, -6, -2, 2, 6, 10, 14, 18, 23, 26], "eV": [-0.07, -0.07, -0.06, -0.01, 0.06, 0.21, 0.26, 0.17, 0.09, 0.04, 0.0, -0.02, -0.05, -0.06]}, "why_null": ["For r²SCAN's shift, HSE06's shift, the lower density's shift and a shift in sites: the doped cell has a partly filled band or bent bands, so that the shift depends on where it's read."], "structures": {"about": "Cartesian positions in Å, both relaxed in r²SCAN. The doped one has the lowest site at the interface, and began from PET-MAD's relaxed structure. Atoms count from 1.", "cell": [[8.0271, 0.0, 0.0], [0.0, 8.0271, 0.0], [0.0, 0.0, 55.6562]], "boundary_z": 28.35, "clean": ["Ge 0.008 -0.032 0.708", "Ge 4.022 3.981 0.708", "Ge 4.005 0.029 0.694", "Ge -0.008 4.042 0.694", "Ge 2.010 0.008 2.128", "Ge 6.024 4.022 2.128", "Ge 6.017 -0.009 2.113", "Ge 2.004 4.005 2.113", "Ge 1.998 2.010 3.546", "Ge 6.011 6.024 3.546", "Ge 2.015 6.017 3.530", "Ge 6.029 2.003 3.531", "Ge 4.017 2.008 4.949", "Ge 0.003 6.022 4.949", "Ge 4.010 6.019 4.964", "Ge -0.004 2.006 4.964", "Ge 0.001 -0.003 6.376", "Ge 4.015 4.010 6.376", "Ge 4.012 0.004 6.374", "Ge -0.001 4.017 6.374", "Ge 2.007 0.002 7.794", "Ge 6.021 4.015 7.794", "Ge 6.020 -0.001 7.792", "Ge 2.006 4.013 7.792", "Ge 2.006 2.008 9.213", "Ge 6.019 6.021 9.213", "Ge 2.008 6.020 9.210", "Ge 6.022 2.007 9.210", "Ge 4.015 2.008 10.629", "Ge 0.001 6.021 10.629", "Ge 4.013 6.021 10.631", "Ge 0.000 2.008 10.631", "Ge 0.000 0.001 12.048", "Ge 4.014 4.014 12.048", "Ge 4.014 0.002 12.049", "Ge 0.001 4.015 12.049", "Ge 2.007 0.002 13.467", "Ge 6.021 4.015 13.467", "Ge 6.021 0.001 13.467", "Ge 2.008 4.015 13.467", "Ge 2.007 2.008 14.886", "Ge 6.021 6.022 14.885", "Ge 2.008 6.022 14.885", "Ge 6.021 2.008 14.885", "Ge 4.014 2.008 16.304", "Ge 0.001 6.021 16.304", "Ge 4.014 6.022 16.304", "Ge 0.001 2.009 16.304", "Ge 0.000 0.002 17.721", "Ge 4.014 4.016 17.721", "Ge 4.015 0.002 17.723", "Ge 0.001 4.015 17.724", "Ge 2.006 0.002 19.140", "Ge 6.019 4.015 19.140", "Ge 6.023 0.002 19.142", "Ge 2.009 4.016 19.142", "Ge 2.008 2.008 20.558", "Ge 6.022 6.021 20.558", "Ge 2.007 6.023 20.560", "Ge 6.021 2.010 20.560", "Ge 4.013 2.005 21.979", "Ge 0.000 6.018 21.978", "Ge 4.016 6.025 21.976", "Ge 0.002 2.012 21.976", "Ge -0.003 0.003 23.388", "Ge 4.011 4.016 23.388", "Ge 4.018 0.000 23.404", "Ge 0.004 4.013 23.403", "Ge 1.999 -0.002 24.807", "Ge 6.013 4.011 24.807", "Ge 6.030 0.005 24.822", "Ge 2.016 4.018 24.821", "Ge 2.011 2.000 26.224", "Ge 6.025 6.013 26.224", "Ge 2.005 6.030 26.239", "Ge 6.018 2.016 26.239", "Ge 4.007 1.978 27.658", "Ge -0.007 5.991 27.659", "Ge 4.023 6.053 27.644", "Ge 0.010 2.039 27.644", "Ge -0.031 0.010 29.034", "Ge 3.982 4.023 29.034", "Si 4.040 -0.006 29.048", "Si 0.026 4.007 29.048", "Ge 2.024 -0.031 30.397", "Ge 6.037 3.982 30.397", "Si 6.000 0.026 30.411", "Si 1.986 4.040 30.411", "Ge 2.036 2.024 31.762", "Ge 6.049 6.037 31.763", "Si 1.978 6.001 31.776", "Si 5.992 1.987 31.776", "Si 4.031 1.984 33.140", "Si 0.017 5.998 33.140", "Ge 3.994 6.042 33.127", "Ge -0.020 2.029 33.127", "Ge -0.025 -0.020 34.498", "Ge 3.989 3.993 34.498", "Si 4.034 0.017 34.499", "Si 0.020 4.031 34.499", "Ge 2.027 -0.025 35.862", "Ge 6.040 3.989 35.862", "Si 5.998 0.020 35.864", "Si 1.985 4.033 35.864", "Ge 2.028 2.027 37.227", "Ge 6.042 6.040 37.227", "Si 1.984 5.998 37.229", "Si 5.997 1.986 37.229", "Si 4.032 1.985 38.594", "Si 0.019 5.999 38.593", "Ge 3.991 6.041 38.592", "Ge -0.023 2.028 38.591", "Ge -0.024 -0.022 39.957", "Ge 3.990 3.991 39.958", "Si 4.032 0.019 39.957", "Si 0.019 4.033 39.957", "Ge 2.026 -0.023 41.322", "Ge 6.041 3.991 41.322", "Si 5.998 0.020 41.322", "Si 1.984 4.034 41.322", "Ge 2.027 2.028 42.687", "Ge 6.040 6.042 42.687", "Si 1.984 5.999 42.687", "Si 5.998 1.985 42.686", "Si 4.032 1.986 44.051", "Si 0.019 5.999 44.052", "Ge 3.990 6.041 44.051", "Ge -0.024 2.028 44.051", "Ge -0.023 -0.023 45.417", "Ge 3.990 3.991 45.417", "Si 4.032 0.020 45.415", "Si 0.018 4.034 45.415", "Ge 2.028 -0.022 46.781", "Ge 6.041 3.992 46.782", "Si 5.997 0.020 46.780", "Si 1.983 4.034 46.780", "Ge 2.026 2.029 48.146", "Ge 6.039 6.043 48.146", "Si 1.984 5.998 48.144", "Si 5.998 1.985 48.144", "Si 4.033 1.988 49.509", "Si 0.019 6.002 49.509", "Ge 3.988 6.038 49.511", "Ge -0.025 2.025 49.510", "Ge -0.021 -0.023 50.881", "Ge 3.993 3.990 50.882", "Si 4.030 0.021 50.868", "Si 0.016 4.034 50.868", "Ge 2.034 -0.018 52.246", "Ge 6.048 3.996 52.246", "Si 5.991 0.019 52.233", "Si 1.977 4.032 52.233", "Ge 2.022 2.038 53.612", "Ge 6.037 6.051 53.611", "Si 1.986 5.993 53.598", "Si 5.999 1.980 53.598", "Si 4.039 2.013 54.960", "Si 0.026 6.026 54.961", "Ge 3.981 6.011 54.974", "Ge -0.033 1.997 54.974"], "doped": ["Ge 0.005 -0.041 0.713", "Ge 4.019 3.972 0.713", "Ge 4.002 0.020 0.699", "Ge -0.012 4.034 0.699", "Ge 2.006 -0.001 2.134", "Ge 6.020 4.013 2.134", "Ge 6.014 -0.018 2.119", "Ge 2.000 3.996 2.119", "Ge 1.996 2.001 3.553", "Ge 6.009 6.015 3.553", "Ge 2.013 6.008 3.538", "Ge 6.027 1.994 3.537", "Ge 4.015 1.999 4.956", "Ge 0.001 6.013 4.956", "Ge 4.008 6.010 4.972", "Ge -0.006 1.996 4.972", "Ge 0.001 -0.013 6.385", "Ge 4.015 4.001 6.385", "Ge 4.012 -0.005 6.383", "Ge -0.002 4.008 6.382", "Ge 2.007 -0.008 7.805", "Ge 6.020 4.006 7.805", "Ge 6.019 -0.010 7.803", "Ge 2.006 4.003 7.801", "Ge 2.006 1.999 9.224", "Ge 6.020 6.011 9.225", "Ge 2.009 6.010 9.222", "Ge 6.023 1.997 9.223", "Ge 4.014 1.998 10.642", "Ge 0.002 6.010 10.642", "Ge 4.013 6.010 10.644", "Ge 0.001 1.998 10.644", "Ge 0.003 -0.010 12.061", "Ge 4.015 4.003 12.064", "Ge 4.013 -0.009 12.061", "Ge 0.002 4.004 12.064", "Ge 2.008 -0.010 13.484", "Ge 6.022 4.004 13.484", "Ge 6.022 -0.009 13.477", "Ge 2.008 4.004 13.485", "Ge 2.007 1.996 14.904", "Ge 6.021 6.014 14.899", "Ge 2.007 6.011 14.905", "Ge 6.021 1.994 14.899", "Ge 4.016 1.994 16.322", "Ge -0.003 6.015 16.321", "Ge 4.017 6.015 16.322", "Ge -0.002 1.996 16.321", "Ge -0.004 -0.008 17.746", "Ge 4.020 4.005 17.733", "Ge 4.014 -0.009 17.748", "Ge -0.010 4.005 17.734", "Ge 2.004 -0.008 19.166", "Ge 6.017 4.006 19.167", "Ge 6.020 -0.006 19.173", "Ge 2.005 4.008 19.134", "Ge 2.005 2.017 20.560", "Ge 6.017 6.010 20.590", "Ge 2.003 5.996 20.565", "Ge 6.017 2.003 20.593", "Ge 3.992 1.990 21.999", "Ge 0.010 6.017 21.998", "Ge 3.995 6.022 21.997", "Ge 0.015 1.998 21.995", "Ge -0.022 -0.005 23.402", "Ge 4.018 4.006 23.413", "Ge 4.025 -0.009 23.418", "Ge -0.014 4.005 23.427", "Ge 1.992 -0.011 24.775", "Ge 6.007 4.002 24.869", "Al 6.022 -0.002 24.837", "Ge 2.009 4.009 24.837", "Ge 2.004 1.978 26.229", "Ge 6.020 6.019 26.235", "Ge 1.999 6.034 26.245", "Ge 6.014 1.994 26.253", "Ge 4.007 1.982 27.665", "Ge -0.020 5.965 27.665", "Ge 4.025 6.028 27.652", "Ge -0.003 2.044 27.653", "Ge -0.037 -0.002 29.026", "Ge 3.956 4.012 29.054", "Si 4.033 -0.016 29.043", "Si 0.037 3.997 29.068", "Ge 2.015 -0.040 30.393", "Ge 6.029 3.973 30.395", "Si 5.993 0.017 30.406", "Si 1.977 4.033 30.440", "Ge 2.027 2.008 31.772", "Ge 6.041 6.029 31.761", "Si 1.970 6.000 31.786", "Si 5.985 1.976 31.775", "Si 4.025 1.973 33.142", "Si 0.006 5.991 33.144", "Ge 3.988 6.035 33.131", "Ge -0.030 2.017 33.131", "Ge -0.035 -0.029 34.503", "Ge 3.981 3.984 34.498", "Si 4.028 0.008 34.504", "Si 0.012 4.022 34.501", "Ge 2.019 -0.033 35.864", "Ge 6.031 3.981 35.863", "Si 5.990 0.012 35.871", "Si 1.977 4.025 35.865", "Ge 2.020 2.018 37.229", "Ge 6.034 6.030 37.231", "Si 1.976 5.990 37.231", "Si 5.989 1.978 37.233", "Si 4.023 1.978 38.596", "Si 0.011 5.990 38.596", "Ge 3.982 6.033 38.595", "Ge -0.030 2.020 38.594", "Ge -0.031 -0.030 39.959", "Ge 3.982 3.983 39.960", "Si 4.025 0.011 39.960", "Si 0.012 4.024 39.961", "Ge 2.019 -0.031 41.325", "Ge 6.033 3.983 41.325", "Si 5.991 0.012 41.324", "Si 1.977 4.025 41.326", "Ge 2.020 2.020 42.690", "Ge 6.034 6.034 42.689", "Si 1.977 5.991 42.690", "Si 5.991 1.978 42.689", "Si 4.025 1.978 44.054", "Si 0.012 5.991 44.054", "Ge 3.983 6.034 44.054", "Ge -0.031 2.019 44.054", "Ge -0.030 -0.031 45.419", "Ge 3.984 3.983 45.419", "Si 4.026 0.012 45.419", "Si 0.012 4.025 45.418", "Ge 2.021 -0.030 46.785", "Ge 6.035 3.984 46.785", "Si 5.991 0.012 46.783", "Si 1.977 4.025 46.782", "Ge 2.021 2.021 48.149", "Ge 6.034 6.035 48.149", "Si 1.979 5.990 48.148", "Si 5.992 1.977 48.148", "Si 4.027 1.980 49.513", "Si 0.014 5.994 49.513", "Ge 3.983 6.031 49.514", "Ge -0.030 2.018 49.514", "Ge -0.025 -0.031 50.884", "Ge 3.988 3.982 50.885", "Si 4.025 0.013 50.872", "Si 0.011 4.026 50.872", "Ge 2.030 -0.026 52.250", "Ge 6.043 3.987 52.250", "Si 5.986 0.010 52.236", "Si 1.972 4.024 52.237", "Ge 2.019 2.029 53.616", "Ge 6.032 6.042 53.616", "Si 1.981 5.985 53.602", "Si 5.995 1.971 53.602", "Si 4.035 2.004 54.965", "Si 0.021 6.018 54.965", "Ge 3.977 6.002 54.979", "Ge -0.037 1.988 54.979"]}, "run_times": ["r²SCAN relaxation in our DFT code, 24 runs (160 atoms): 175 to 592 s each on 16 vCPUs (AMD EPYC).", "search of the dopant's sites with the learned potential PET-MAD (160 atoms): 330 s on 16 vCPUs (Intel Xeon).", "r²SCAN single point in our DFT code, 12 runs (2 to 160 atoms): 6 to 174 s each on 16 vCPUs (AMD EPYC).", "r²SCAN single point in our DFT code, 17 runs (160 atoms): 167 to 291 s each on 32 vCPUs (AMD EPYC).", "HSE06 single point in our DFT code, 5 runs (160 atoms): 307 to 547 s each on 60 vCPUs (AMD EPYC, Intel Xeon).", "HSE06 single point in our DFT code, 5 runs (160 atoms): 147 to 159 s each on 32 vCPUs (AMD EPYC).", "HSE06 single point in our DFT code, 2 runs (2 to 8 atoms): 15 to 19 s each on 16 vCPUs (AMD EPYC).", "r²SCAN relaxation in our DFT code, 4 runs (320 atoms): 155 to 463 s each on 32 vCPUs (AMD EPYC).", "r²SCAN single point in our DFT code, 4 runs (320 atoms): 231 to 577 s each on 60 vCPUs (AMD EPYC, Intel Xeon).", "r²SCAN band edges of a bulk crystal in our DFT code, 4 runs (2 to 8 atoms): 4 to 16 s each on 16 vCPUs (AMD EPYC).", "HSE06 band edges of a bulk crystal in our DFT code, 2 runs (2 to 8 atoms): 6 to 23 s each on 16 vCPUs (AMD EPYC)."]}